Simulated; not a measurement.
{"formula": "BiPd2F8", "space_group": "C2/m", "property": "magnetic ordering temperature, exchange couplings and magnons", "method": {"name": "r²SCAN linear response, with a classical Monte Carlo", "program": "The DFT code and UppASD 6.0.2"}, "notes": ["These values belong to the calculated collinear order, which may well not be the real one, and another order would have others.", "The spins are turned slightly, with all the electrons free to relax, and the energy is mapped on E = −Σ J e·e over pairs of unit vectors, so a positive J favours parallel spins.", "The Curie–Weiss temperature is much rougher than an ordering temperature, and can have the wrong sign where couplings compete.", "A coupling's neighbours are the number of such pairs that an atom of its first site has, on average.", "The values leave out spin–orbit coupling.", "The remaining notes are on the crystal's structure and ground state.", "Without a U, r²SCAN+rVV10 can turn an insulating oxide or halide with moments into a metal.", "r²SCAN+rVV10 can give a metal moments that are too large, or that the real one lacks, and can choose the wrong order."], "caution": "Some of these results are doubtful; see the notes after them.", "structure": {"cell": {"a": 9.106, "b": 7.299, "c": 4.884, "beta": 102.49}, "sites": [["Bi", "2a", 0, 0, 0], ["Pd", "4i", 0.3781, 0, 0.7289], ["F", "4i", 0.1596, 0, 0.7095], ["F", "4i", 0.4038, 0, 0.2455], ["F", "8j", 0.1245, 0.23, 0.2613]], "relaxed_in": "r²SCAN+rVV10", "starting_structure": "a calculated one from the Alexandria database"}, "values": {"neel_temperature_K": null, "mean_field_temperature_K": 167, "curie_weiss_temperature_K": 94, "model_keeps_the_order": true, "magnon_bandwidth_meV": 379, "mean_spins_with_what_they_induce_μB": {"Pd": 0.44}, "chief_couplings": [{"pair": "Pd–Pd", "distance_Å": 3.07, "neighbours": 1, "spins": "opposed", "J_meV": -0.48}, {"pair": "Pd–Pd", "distance_Å": 3.47, "neighbours": 1, "spins": "opposed", "J_meV": -5.5}, {"pair": "Pd–Pd", "distance_Å": 4.88, "neighbours": 2, "spins": "parallel", "J_meV": 20.8}, {"pair": "Pd–Pd", "distance_Å": 7.9, "neighbours": 1, "spins": "opposed", "J_meV": -0.9}, {"pair": "Pd–Pd", "distance_Å": 7.9, "neighbours": 5, "spins": "opposed", "J_meV": 0.0}, {"pair": "Pd–Pd", "distance_Å": 9.77, "neighbours": 2, "spins": "parallel", "J_meV": -1.9}, {"pair": "Pd–Pd", "distance_Å": 14.65, "neighbours": 2, "spins": "parallel", "J_meV": -2.5}]}, "ground_state": {"method": "r²SCAN+rVV10", "program": "dft", "energy_above_hull_meV_per_atom": 118, "magnetic_order": "antiferromagnetic"}, "notes_on_the_results": {"notes": ["An oxide or a halide without a gap is often a false metal, whose couplings can be far from the real crystal's.", "In this calculation it is a metal.", "All of one atom's couplings add up to: Pd +43.1 meV. In such a sum each counts as positive where it favours this order. The model fades them out between 12 and 24 Å, and each sum is of the faded ones, though the chief couplings are given whole. In the model, parallel spins lie 9.4 meV per spin above this order, with the structure held.", "In the model this order is stable against every small turn, so no spiral, canting or other order lies lower.", "In a classical Monte Carlo (UppASD) it orders at 28 K, against 167 K in mean field. Its couplings of over a twentieth of the strongest join the spins only into chains. The Monte Carlo's figure then rests on what little holds the order together, and on the shape of the sample that was simulated, so it isn't given as a value. Whether and where the real crystal orders would also depend on quantum fluctuations and on the anisotropy, which is left out.", "The magnons are from linear spin-wave theory without anisotropy, and long waves travel at 37 km/s in the fastest direction. The long waves' speed in the slowest direction couldn't be settled. But the long waves depend too much on distant couplings for that to be given as a value. The higher magnons would be broadened by the electrons' spin flips. The model holds these small moments at a fixed size, so its magnons may be far off.", "The response is on a k-mesh of 640 points, with a smearing of 0.1 eV.", "A metal's distant couplings converge slowly. In our test on 142 metals of up to 16 atoms, by the force theorem, a k-mesh 1.5 times as fine, with the couplings faded out by 36 Å, changed the mean-field temperature by a median 1%. It changed those stiffnesses and magnon speeds that we would give as values by a median 3%, and one in ten by over 14%, and it reversed the order's stability against small turns in 9 of the metals."]}, "run_times": {"this_property": ["r²SCAN single point (11 atoms, 105 k-points, spin-polarised, light settings): 19 s on 4 vCPUs (AMD EPYC).", "r²SCAN single point with exchange couplings (11 atoms, 640 k-points, spin-polarised): 20 min on 8 vCPUs (Intel Xeon).", "UppASD, classical Heisenberg Monte Carlo temperature scan with the model's ground state and spin waves (2 spins and 737 couplings per cell, supercells of some thousands of spins): 3.4 min on 2 vCPUs (AMD EPYC).", "Together these used 2.8 vCPU-hours."]}}